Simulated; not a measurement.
{"material": "amorphous Hf₅₂Si₃₉Nb₉ oxide", "family": "amorphous high-κ oxides", "design": {"base": "Hf", "second": "Nb", "second_percent": 9, "third": "Si", "third_percent": 39, "fourth": null, "fourth_percent": 0, "nitrogen": 0}, "nominal_atomic_percent": {"Hf": 17.08, "Nb": 2.96, "O": 67.16, "Si": 12.81}, "method": "The learned potential PET-MAD-S 1.6 cooled 6 melts of about 98 atoms (starting temperature 4000 to 4400 K) at 88 to 97 K/ps, with its pressure corrected to DFT's, to 45% of their starting temperature, and then to 300 K in a few ps. r²SCAN+rVV10 then relaxed each glass's atoms and volume at 0 K. Springs kept the hot anions from pairing. So fast a quench leaves more disorder than a real glass has, and the composition may really crystallise or unmix. VASP then calculated the cells in r²SCAN+rVV10 at one k-point, without spin. A cell counts as relaxed if no force is over 0.15 eV/Å. A learned potential proposes how the ions follow a strain or a field, and directions in which it slides are pinned. That can leave one cell's modulus a fifth too high. The moduli are Voigt's averages, an upper bound. Neighbours are counted within 1.32 times the cation's usual distance to its three nearest anions, and their means are over the cations. The mean bond length averages each kind of bond's median. The formation energy is from the elements' crystals and molecules, whose runs had their own cutoff and k-meshes, with no correction. The electrons' responses are plain r²SCAN's. The spectrum is of independent electrons on a finer mesh, with the empty bands raised by HSE06's shift. Tauc's line is fitted where α is 30,000 to 200,000 per cm, and no gap is given where it ends well below the cells' lowest transitions. The index is at 633 nm, from ε∞ in a finite field, with that spectrum's dispersion.", "check_against_measurements": {"summary": "Against measurements on dense films and bulk glasses of oxides and oxynitrides, this method's mean error, and its root-mean-square error in a change, were: density 1% low and 5% (45 cases); Young's modulus 18% low and 21% (29 cases); index 1% high and 3% (34 cases); dielectric constant κ 3% low and 37% (76 cases); Tauc gap 13% low and 23% (31 cases, and 1 with no value). Over amorphous materials of all sorts, they were 1% high and 2% for 50 bond lengths, and 1% high and 13% for 53 coordination numbers. No formation energy or thermal conductivity was compared.", "properties": {"density": {"bar": "met", "least_change_taken_as_resolved": "12%"}, "Young's modulus": {"bar": "missed, with an error in a change of 21% (23% among films), against a bar of 11% and 64% for predicting no change", "least_change_taken_as_resolved": "26%"}, "refractive index": {"bar": "missed, with an error in a change of 4.1% among films, against a bar of 3.5% and 19% for predicting no change", "least_change_taken_as_resolved": "7%"}, "dielectric constant κ": {"bar": "missed, with an error in a change of 37% (45% among films), against a bar of 15% and 90% for predicting no change", "least_change_taken_as_resolved": "57%"}, "Tauc gap": {"bar": "missed, with an error in a change of 23%, against a bar of 9% and 39% for predicting no change", "least_change_taken_as_resolved": "26%"}, "mean bond length": {"bar": "missed, with an error in a change of 2.7% among films, against a bar of 2% and 22% for predicting no change", "least_change_taken_as_resolved": "4%"}, "mean coordination number": {"bar": "missed, with an error in a change of 13% (15% among films), against a bar of 10% and 69% for predicting no change", "least_change_taken_as_resolved": "17%"}}}, "density_g_per_cm3": {"mean": 5.884, "standard_error": 0.108, "cells": 6}, "youngs_modulus_gpa": {"mean": 95.366, "standard_error": 5.694, "cells": 6}, "refractive_index": {"mean": 1.839, "standard_error": 0.014, "cells": 4}, "static_dielectric_constant": {"mean": 11.291, "standard_error": 0.601, "cells": 4}, "tauc_gap_ev": {"mean": 4.683, "standard_error": 0.296, "cells": 4}, "mean_coordination": {"mean": 5.196, "standard_error": 0.054, "cells": 6}, "mean_bond_length_angstrom": {"mean": 1.942, "standard_error": 0.009, "cells": 6}, "formation_energy_ev_per_atom": {"mean": -3.303, "standard_error": 0.007, "cells": 6}, "reuss_lower_bound_on_youngs_modulus_gpa": 78.999, "neighbours": {"Hf": {"O": {"number": 6.01, "median_distance_angstrom": 2.097}}, "Nb": {"O": {"number": 5.611, "median_distance_angstrom": 1.949}}, "O": {"Hf": {"number": 1.529, "median_distance_angstrom": 2.097}, "Nb": {"number": 0.254, "median_distance_angstrom": 1.949}, "Si": {"number": 0.756, "median_distance_angstrom": 1.627}}, "Si": {"O": {"number": 4.0, "median_distance_angstrom": 1.627}}}, "spectrum": {"note": "Near and below the gap it includes the defect states that so fast a quench leaves.", "photon_energy_ev": [3.7, 4.2, 4.7, 5.2, 5.7, 6.2, 6.7, 7.2, 7.7], "epsilon_2": [0.0, 0.003, 0.02, 0.173, 0.425, 0.917, 1.415, 1.869, 2.649]}, "notes_on_the_results": {"remarks": ["HSE06's highest filled and lowest empty levels at Γ, which may be a defect's, lie 4.56, 4.96, 4.29, 4.15 eV apart in the cells. It puts the six levels on each side of the gap 1.14 eV further apart, on average, than r²SCAN does.", "Tauc's line is fitted to the cells' mean r²SCAN spectrum of independent electrons, raised by that much, where α is 30,000 to 200,000 cm⁻¹. α first reaches 10,000 cm⁻¹ at 4.95 eV and 100,000 cm⁻¹ at 6.10 eV.", "The cells' own indices are 1.811, 1.816, 1.869, 1.858, and those cells' mean density is 5.811 g/cm³."]}, "run_times": ["melt and quench on the learned potential PET-MAD-S 1.6 (with VASP's single points, to correct its pressure), 6 runs (97 to 101 atoms): 4,630 to 7,838 s each on 4 vCPUs (AMD EPYC, Intel Xeon).", "r²SCAN+rVV10 relaxation in VASP, 6 runs (97 to 101 atoms): 408 to 1,098 s each on 16 vCPUs (AMD EPYC, Intel Xeon).", "r²SCAN response to a field in VASP, 4 runs (97 to 101 atoms): 1,127 to 2,986 s each on 16 vCPUs (AMD EPYC, Intel Xeon).", "r²SCAN response to a field in VASP (again, by damped steps, as the Born charges had missed their sum rule), 2 runs (97 to 98 atoms): 3,196 to 4,072 s each on 16 vCPUs (AMD EPYC).", "r²SCAN+rVV10 force constants in VASP, 4 runs (97 to 101 atoms): 664 to 1,348 s each on 16 vCPUs (AMD EPYC).", "r²SCAN+rVV10 elastic constants in VASP, 6 runs (97 to 101 atoms): 755 to 2,467 s each on 16 vCPUs (AMD EPYC, Intel Xeon).", "HSE06 levels in VASP, 4 runs (97 to 101 atoms): 130 to 296 s each on 16 vCPUs (AMD EPYC, Intel Xeon).", "r²SCAN optical spectrum in VASP, 4 runs (97 to 101 atoms): 634 to 1,210 s each on 16 vCPUs (AMD EPYC, Intel Xeon)."]}